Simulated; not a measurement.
{"material": "amorphous Si₅₀Zn₂₆Al₂₄ oxide", "family": "silicate glasses and oxynitrides", "design": {"base": "Si", "second": "Al", "second_percent": 24, "third": "Zn", "third_percent": 26, "fourth": null, "fourth_percent": 0, "nitrogen": 0}, "nominal_atomic_percent": {"Al": 9.16, "O": 61.83, "Si": 19.08, "Zn": 9.92}, "method": "One cell of this glass, which learned potentials quenched from the melt and DFT then relaxed. One cell's values scatter about the glass's. Springs kept the hot anions from pairing. So fast a quench leaves more disorder than a real glass has, and the composition may really crystallise or unmix. VASP then calculated the cells in r²SCAN+rVV10 at one k-point, without spin. A cell counts as relaxed if no force is over 0.15 eV/Å. A learned potential proposes how the ions follow a strain or a field, and directions in which it slides are pinned. That can leave one cell's modulus a fifth too high. The moduli are Voigt's averages, an upper bound. Neighbours are counted within 1.32 times the cation's usual distance to its three nearest anions, and their means are over the cations. The mean bond length averages each kind of bond's median. The formation energy is from the elements' crystals and molecules, whose runs had their own cutoff and k-meshes, with no correction. The electrons' responses are plain r²SCAN's. The spectrum is of independent electrons on a finer mesh, with the empty bands raised by HSE06's shift. Tauc's line is fitted where α is 30,000 to 200,000 per cm, and no gap is given where it ends well below the cells' lowest transitions. The index is at 633 nm, from ε∞ in a finite field, with that spectrum's dispersion.", "check_against_measurements": {"summary": "Against measurements on dense films and bulk glasses of oxides and oxynitrides, this method's mean error, and its root-mean-square error in a change, were: density 1% low and 5% (45 cases); Young's modulus 18% low and 21% (29 cases); index 1% high and 3% (34 cases); dielectric constant κ 3% low and 37% (76 cases); Tauc gap 13% low and 23% (31 cases, and 1 with no value). Over amorphous materials of all sorts, they were 1% high and 2% for 50 bond lengths, and 1% high and 13% for 53 coordination numbers. No formation energy or thermal conductivity was compared.", "properties": {"density": {"bar": "met", "least_change_taken_as_resolved": "12%"}, "Young's modulus": {"bar": "missed, with an error in a change of 21% (23% among films), against a bar of 11% and 64% for predicting no change", "least_change_taken_as_resolved": "26%"}, "refractive index": {"bar": "missed, with an error in a change of 4.1% among films, against a bar of 3.5% and 19% for predicting no change", "least_change_taken_as_resolved": "7%"}, "dielectric constant κ": {"bar": "missed, with an error in a change of 37% (45% among films), against a bar of 15% and 90% for predicting no change", "least_change_taken_as_resolved": "45%"}, "Tauc gap": {"bar": "missed, with an error in a change of 23%, against a bar of 9% and 39% for predicting no change", "least_change_taken_as_resolved": "26%"}, "mean bond length": {"bar": "missed, with an error in a change of 2.7% among films, against a bar of 2% and 22% for predicting no change", "least_change_taken_as_resolved": "4%"}, "mean coordination number": {"bar": "missed, with an error in a change of 13% (15% among films), against a bar of 10% and 69% for predicting no change", "least_change_taken_as_resolved": "17%"}}}, "atoms_in_the_cell": {"Al": 10, "O": 63, "Si": 19, "Zn": 10}, "density_g_per_cm3": 3.23, "youngs_modulus_gpa": 93.278, "mean_coordination": 4.205, "mean_bond_length_angstrom": 1.764, "formation_energy_ev_per_atom": -2.761, "static_dielectric_constant": 6.64, "refractive_index": 1.629, "tauc_gap_ev": 4.769, "bulk_modulus_gpa": 55.161, "shear_modulus_gpa": 38.286, "electronic_dielectric_constant": 2.615, "hse06_gap_between_levels_at_gamma_ev": 4.99, "failures": [], "structure_from_the_learned_potential": {"cubic_cell_side_angstrom": 10.883, "positions_angstrom": {"Al": [[9.903, 3.651, 3.081], [10.519, 7.71, 7.484], [5.988, 1.653, 1.965], [8.577, 0.651, 2.943], [8.442, 5.928, 2.628], [2.519, 5.336, 0.559], [2.884, 2.338, 5.011], [8.244, 4.087, 5.958], [8.239, 1.13, 10.72], [4.154, 3.244, 7.728]], "O": [[1.067, 7.244, 6.667], [2.802, 0.515, 5.21], [2.512, 8.81, 5.276], [3.017, 10.607, 8.25], [3.662, 6.59, 5.991], [10.511, 6.673, 8.841], [10.259, 5.657, 3.084], [10.136, 4.635, 10.312], [10.188, 9.374, 7.9], [5.211, 9.634, 4.28], [4.846, 8.271, 2.133], [8.283, 8.88, 10.63], [7.888, 2.35, 6.407], [0.59, 9.719, 0.683], [8.056, 4.817, 7.565], [7.819, 7.199, 8.995], [6.195, 6.619, 6.96], [10.861, 1.73, 6.94], [7.288, 8.959, 5.737], [3.852, 1.081, 10.316], [0.681, 10.402, 4.131], [3.031, 2.435, 3.308], [1.663, 6.5, 1.658], [5.876, 0.235, 6.307], [5.099, 0.179, 2.087], [8.168, 2.88, 10.205], [8.819, 7.113, 6.651], [4.252, 7.511, 8.401], [6.124, 2.689, 3.4], [6.513, 0.696, 10.259], [8.855, 4.149, 1.628], [1.711, 6.422, 4.275], [0.267, 8.106, 2.871], [9.562, 1.908, 3.625], [8.387, 4.261, 4.028], [2.751, 2.367, 8.331], [7.65, 1.19, 1.596], [8.619, 7.036, 1.211], [4.291, 2.448, 6.123], [0.492, 4.211, 8.042], [6.425, 4.303, 5.35], [0.682, 3.464, 2.708], [4.214, 5.979, 0.705], [5.5, 2.527, 8.722], [6.103, 7.558, 0.01], [6.578, 5.24, 2.576], [7.452, 0.26, 4.25], [5.497, 2.761, 0.619], [1.515, 1.289, 1.434], [1.16, 0.729, 9.776], [10.042, 3.853, 5.789], [3.433, 8.456, 0.052], [8.712, 0.631, 8.961], [1.739, 5.532, 9.939], [4.36, 4.912, 7.867], [9.896, 0.855, 0.484], [8.065, 7.043, 3.987], [1.736, 3.332, 5.807], [2.656, 3.692, 1.022], [2.936, 9.805, 2.929], [7.467, 5.372, 10.672], [9.806, 8.743, 5.067], [9.38, 9.961, 2.723]], "Si": [[2.251, 10.12, 4.404], [4.667, 7.565, 0.675], [0.317, 5.288, 9.255], [4.608, 9.731, 2.784], [6.476, 10.203, 5.116], [7.691, 7.243, 10.681], [8.696, 4.258, 0.004], [0.739, 6.497, 3.004], [7.621, 6.35, 7.647], [6.73, 4.158, 3.772], [4.592, 6.4, 7.328], [5.338, 1.762, 10.17], [0.416, 3.336, 6.706], [1.973, 2.738, 2.12], [8.404, 7.913, 5.243], [0.55, 0.465, 0.455], [10.461, 9.309, 3.723], [2.239, 7.22, 5.598], [2.681, 1.043, 9.2]], "Zn": [[4.043, 0.29, 6.72], [9.551, 1.721, 5.511], [8.563, 9.549, 8.918], [6.129, 2.152, 5.514], [10.555, 0.381, 8.252], [5.787, 4.747, 0.79], [9.669, 8.88, 1.016], [1.971, 8.574, 1.342], [7.613, 2.248, 8.331], [3.388, 8.928, 9.06]]}}, "structure_relaxed_by_dft": {"cubic_cell_side_angstrom": 10.822, "positions_angstrom": {"Al": [[9.855, 3.644, 3.091], [10.466, 7.664, 7.451], [5.918, 1.649, 1.97], [8.519, 0.65, 2.915], [8.387, 5.88, 2.608], [2.508, 5.291, 0.533], [2.891, 2.342, 4.967], [8.201, 4.06, 5.915], [8.167, 1.106, 10.658], [4.131, 3.251, 7.687]], "O": [[1.068, 7.138, 6.655], [2.796, 0.53, 5.17], [2.454, 8.765, 5.279], [2.946, 10.557, 8.189], [3.669, 6.55, 5.935], [10.431, 6.654, 8.83], [10.191, 5.622, 3.094], [10.118, 4.581, 10.274], [10.124, 9.327, 7.839], [5.178, 9.573, 4.294], [4.829, 8.191, 2.152], [8.218, 8.858, 10.567], [7.86, 2.326, 6.356], [0.586, 9.651, 0.656], [8.029, 4.755, 7.546], [7.779, 7.174, 8.934], [6.194, 6.57, 6.894], [0.008, 1.725, 6.882], [7.273, 8.904, 5.748], [3.803, 1.057, 10.259], [0.661, 10.372, 4.096], [3.061, 2.434, 3.264], [1.643, 6.432, 1.627], [5.854, 0.223, 6.329], [5.054, 0.162, 2.081], [8.112, 2.858, 10.151], [8.801, 7.031, 6.608], [4.283, 7.55, 8.303], [6.059, 2.677, 3.403], [6.452, 0.653, 10.202], [8.81, 4.132, 1.629], [1.724, 6.372, 4.243], [0.288, 8.063, 2.848], [9.52, 1.896, 3.586], [8.316, 4.239, 4.003], [2.717, 2.392, 8.29], [7.574, 1.196, 1.589], [8.593, 6.993, 1.195], [4.278, 2.443, 6.095], [0.466, 4.207, 7.977], [6.375, 4.301, 5.344], [0.7, 3.464, 2.703], [4.189, 5.926, 0.699], [5.465, 2.51, 8.671], [6.067, 7.517, 0.006], [6.527, 5.22, 2.545], [7.412, 0.265, 4.246], [5.445, 2.741, 0.613], [1.499, 1.257, 1.453], [1.117, 0.757, 9.724], [9.996, 3.842, 5.71], [3.413, 8.406, 0.063], [8.645, 0.638, 8.896], [1.767, 5.519, 9.837], [4.349, 4.915, 7.86], [9.81, 0.841, 0.502], [8.003, 7.0, 3.957], [1.756, 3.352, 5.756], [2.63, 3.635, 0.953], [2.911, 9.72, 2.925], [7.437, 5.344, 10.592], [9.771, 8.672, 5.044], [9.301, 9.889, 2.702]], "Si": [[2.223, 10.069, 4.39], [4.641, 7.51, 0.683], [0.324, 5.268, 9.201], [4.583, 9.654, 2.792], [6.45, 10.14, 5.129], [7.654, 7.217, 10.616], [8.661, 4.23, 0.006], [0.74, 6.443, 2.983], [7.604, 6.295, 7.608], [6.657, 4.155, 3.76], [4.596, 6.386, 7.276], [5.291, 1.732, 10.11], [0.427, 3.335, 6.64], [1.974, 2.715, 2.095], [8.366, 7.849, 5.221], [0.529, 0.46, 0.458], [10.397, 9.258, 3.695], [2.23, 7.162, 5.575], [2.632, 1.057, 9.142]], "Zn": [[4.017, 0.3, 6.698], [9.505, 1.674, 5.467], [8.471, 9.503, 8.829], [6.105, 2.122, 5.485], [10.483, 0.393, 8.202], [5.762, 4.707, 0.757], [9.623, 8.818, 0.994], [1.958, 8.522, 1.352], [7.573, 2.271, 8.276], [3.355, 8.899, 9.023]]}}, "run_times": ["melt and quench on the learned potential PET-MAD-S 1.6 (with VASP's single points, to correct its pressure), 6 runs (97 to 102 atoms): 6,044 to 9,189 s each on 4 vCPUs (AMD EPYC).", "r²SCAN+rVV10 relaxation in VASP, 6 runs (97 to 102 atoms): 634 to 2,244 s each on 16 vCPUs (AMD EPYC, Intel Xeon).", "r²SCAN response to a field in VASP, 4 runs (97 to 102 atoms): 559 to 1,742 s each on 16 vCPUs (AMD EPYC, Intel Xeon).", "r²SCAN+rVV10 force constants in VASP, 4 runs (97 to 102 atoms): 885 to 1,335 s each on 16 vCPUs (AMD EPYC, Intel Xeon).", "r²SCAN+rVV10 elastic constants in VASP, 6 runs (97 to 102 atoms): 1,580 to 2,166 s each on 16 vCPUs (AMD EPYC, Intel Xeon).", "HSE06 levels in VASP, 4 runs (97 to 102 atoms): 112 to 243 s each on 16 vCPUs (AMD EPYC, Intel Xeon).", "r²SCAN optical spectrum in VASP, 4 runs (97 to 102 atoms): 520 to 1,385 s each on 16 vCPUs (AMD EPYC)."]}